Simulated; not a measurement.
{"formula": "La3BiO6", "space_group": "R-3", "property": "dielectric response", "method": {"name": "r²SCAN perturbation theory, at 0 K", "program": "dft", "known_error": "In our tests of r²SCAN on salts of Pb or Bi, without spin–orbit coupling, no electronic permittivity under 10 was compared with a measurement."}, "notes": ["The indices and the reflectance, at normal incidence, hold well below the gap and above the vibrations, and the polarisability is by Clausius and Mossotti's relation. A single permittivity is a mean over directions, and the single index and the reflectance follow from the mean electronic permittivity. The principal indices are listed lowest first, and the birefringence is their spread.", "Tensors have x along a and y in the plane of a and b, and a Born tensor is that of the atom at its site's listed position, with a row for each direction of the field. An element's sites are numbered in the structure's order.", "The listed frequencies are harmonic, at Γ and transverse, with each degenerate set given once. Stability away from Γ wasn't calculated.", "The remaining notes are on the crystal's structure and ground state.", "With spin–orbit coupling a gap in r²SCAN is usually too narrow, so it needn't be nearer the real one than the gap without."], "caution": "Some of these results are doubtful; see the notes after them.", "structure": {"cell": {"a": 10.253, "c": 11.95}, "sites": [["La", "18f", 0.0389, 0.2656, 0.2087], ["Bi", "3a", 0, 0, 0], ["Bi", "3b", 0, 0, 0.5], ["O", "18f", 0.028, 0.1879, 0.8713], ["O", "18f", 0.0287, 0.2192, 0.4045]], "relaxed_in": "r²SCAN", "starting_structure": "a calculated one from the Alexandria database"}, "values": {"static_permittivity": null, "electronic_permittivity": 4.5, "ionic_permittivity": null, "refractive_index": 2.12, "principal_refractive_indices": [2.088, 2.136, 2.136], "birefringence": 0.048, "reflectance_below_the_gap": 0.129, "electronic_polarisability_Å3_per_formula_unit": 23.3, "static_permittivity_tensor": null, "electronic_permittivity_tensor": [[4.56, 0, 0], [0, 4.56, 0], [0, 0, 4.36]], "born_charges_e": [{"site": "La", "mean": 4.05, "tensor": [[4.28, 0.04, 0.16], [0.12, 4.0, -0.11], [-0.1, 0.11, 3.88]]}, {"site": "Bi1", "mean": 4.48, "tensor": [[3.86, 0, 0], [0, 3.86, 0], [0, 0, 5.71]]}, {"site": "Bi2", "mean": 4.48, "tensor": [[5.21, 0.13, 0], [-0.13, 5.21, 0], [0, 0, 3.01]]}, {"site": "O1", "mean": -2.78, "tensor": [[-2.8, 0.28, -0.39], [0.22, -3.36, 0.76], [-0.23, 0.61, -2.18]]}, {"site": "O2", "mean": -2.76, "tensor": [[-2.26, 0.15, -0.1], [0.17, -2.87, 0.56], [-0.02, 0.62, -3.15]]}], "infrared_active_frequencies_cm-1": [19, 56, 68, 70, 80, 106, 117, 145, 174, 192, 208, 226, 263, 268, 279, 286, 303, 327, 434, 483], "permittivity_that_each_adds": null, "other_optical_frequencies_cm-1": [103, 116, 126, 142, 181, 197, 225, 240, 281, 291, 292, 296, 316, 343, 389, 481, 494, 513], "highest_polar_longitudinal_frequency_cm-1": 533}, "ground_state": {"method": "r²SCAN", "program": "dft", "energy_above_hull_meV_per_atom": 56, "magnetic_order": "none"}, "notes_on_the_results": {"notes": ["The static permittivity is too unsure to count as a result. A polar vibration, at 19 cm⁻¹, is too near zero to tell whether the crystal would distort, since for such a vibration a real frequency under 28 cm⁻¹ can't be told from an imaginary one. As calculated, the static permittivity would be 303 in the plane of a and b and 25.3 along c, with a mean of 210. The polar vibrations' mean frequency, weighted by what each adds and taken over inverse squares, is only roughly 20 cm⁻¹.", "The lowest optical vibration's kinetic energy is 61% O, 23% Bi and 16% La, and the highest one's 99% O.", "The structure's symmetry forbids piezoelectricity.", "The remaining notes are on the crystal's structure and ground state.", "Without spin–orbit coupling, a wide gap in r²SCAN of an oxide of Bi is typically within about 10% of the measured edge of absorption."]}, "run_times": {"this_property": ["r²SCAN DFPT Γ-point phonons, permittivity and Born charges with their ground state (20 atoms, 32 k-points, further k-points of its own for the field's response): 5.0 min on 4 vCPUs (Intel Xeon Platinum 8488C).", "r²SCAN DFPT Γ-point phonons with their ground state (20 atoms, 108 k-points): 5 s on one H100 GPU.", "Together these used 20 vCPU-minutes and 5 s of an H100."]}}